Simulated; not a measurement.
{"formula": "C8H12Cl2CuN6", "space_group": "P2_1/c", "property": "effective masses", "method": {"name": "r²SCAN+rVV10 without spin–orbit coupling or phonons, as the bare bands' conductivity masses, averaged over each edge's carriers at 300 K", "program": "The DFT code and BoltzTraP2 26.3.1", "known_error": "We have no test on magnets or on bands as narrow as its electrons' and holes', whose masses depend strongly on the functional, and whose real carriers often hop as small polarons."}, "notes": ["A carrier's mass is the harmonic mean over directions.", "The distance to the next band is the least at one k-point, among the states within 0.1 eV of the edge.", "A density-of-states mass is that of one band with both spins which would hold as many carriers.", "The moments are held in their order, which a real crystal may have lost at 300 K. Another order, even of nearly the same energy, can halve or double a heavy mass.", "Values are capped at 50 mₑ. A heavier mass is only rough, and the interpolation's noise can make it far too light.", "Coordinates of k are in the reciprocal axes of the conventional cell.", "The remaining notes are on the crystal's structure and ground state.", "r²SCAN binds monovalent Cu in halides too weakly against divalent Cu and the metal, by 0.3 to 0.5 eV for each Cu atom in our tests against measurement. So it makes the real CuCl, CuBr and CuI unstable, and halides with less Cu too stable.", "Without a U, the gap in r²SCAN+rVV10 of a compound with moments on an open d shell can be several times too narrow.", "r²SCAN+rVV10 can choose the wrong magnetic order, or give one to a crystal that really has none."], "caution": "Some of these results are doubtful; see the notes after them.", "structure": {"cell": {"a": 7.528, "b": 9.322, "c": 8.795, "beta": 97.04}, "sites": [["Cu", "2a", 0, 0, 0], ["C", "4e", 0.0138, 0.2246, 0.3194], ["C", "4e", 0.2736, 0.1995, 0.901], ["C", "4e", 0.4498, 0.0999, 0.3043], ["C", "4e", 0.4849, 0.524, 0.9166], ["N", "4e", 0.1012, 0.1668, 0.9], ["N", "4e", 0.122, 0.128, 0.2716], ["N", "4e", 0.2872, 0.1784, 0.3251], ["H", "4e", 0.1294, 0.719, 0.2061], ["H", "4e", 0.3873, 0.138, 0.9512], ["H", "4e", 0.3744, 0.6009, 0.8988], ["H", "4e", 0.3956, 0.079, 0.6137], ["H", "4e", 0.4343, 0.0598, 0.1873], ["H", "4e", 0.4416, 0.6781, 0.1809], ["Cl", "4e", 0.2652, 0.6237, 0.4925]], "relaxed_in": "r²SCAN+rVV10", "starting_structure": "a measured one from the Crystallography Open Database"}, "values": {"electron_mass_mₑ": 24, "electron_masses_by_direction_mₑ": {"at 4° from a": 12, "along b": 32, "at 4° from the normal to the ab plane": "over 50"}, "electron_density_of_states_mass_mₑ": 7.3, "effective_density_of_conduction_states_at_300_K_per_cm3": 4.9e+20, "conduction_bottom_at": "zone-boundary point k = (0.5, 0, 0)", "distance_to_the_next_conduction_band_of_its_spin_eV": 0.0, "distance_to_the_conduction_bottom_of_the_other_spin_eV": 2.59, "hole_mass_mₑ": 20, "hole_masses_by_direction_mₑ": {"at 2° from a": 13, "along b": 17, "at 2° from the normal to the ab plane": "over 50"}, "hole_density_of_states_mass_mₑ": 9.5, "effective_density_of_valence_states_at_300_K_per_cm3": 7.3e+20, "valence_top_at": "Γ", "distance_to_the_next_valence_band_of_its_spin_eV": 0.0, "distance_to_the_valence_top_of_the_other_spin_eV": 0.38}, "ground_state": {"method": "r²SCAN+rVV10", "program": "dft", "energy_above_hull_meV_per_atom": 230, "magnetic_order": "ferromagnetic", "kind_of_order_is_decided_in_this_method": false}, "notes_on_the_results": {"notes": ["Electrons, whose edge lies at the zone-boundary point k = (0.5, 0, 0): 12.2 mₑ at 4° from a, 32.3 along b and 75 at 4° from the normal to the ab plane, with a harmonic mean of 23.7. Their density-of-states mass, that of one band with both spins which would hold as many carriers as all their valleys do, is 7.26 mₑ. At the edge's own wavevector, the next band of its spin lies 0.06 eV higher. Among the states within 0.1 eV of the edge, that vertical distance falls to zero. The other spin's edge lies about 2.59 eV higher.", "Holes, whose edge lies at Γ: 13.0 mₑ at 2° from a, 16.9 along b and 82 at 2° from the normal to the ab plane, with a harmonic mean of 20.2. Their density-of-states mass, that of one band with both spins which would hold as many carriers as all their valleys do, is 9.48 mₑ. At the edge's own wavevector, the next band of its spin lies 0.01 eV lower. Among the states within 0.1 eV of the edge, that vertical distance falls to zero. The other spin's edge lies about 0.38 eV lower.", "The gap of these bands, 1.60 eV, is well under HSE06's, 3.58, but HSE06 can overstate the gaps of such compounds, so either may be the nearer.", "The remaining notes are on the crystal's structure and ground state.", "The magnetic order is undecided, since the lowest states are too close to rank with confidence.", "The gap depends on the order: in r²SCAN+rVV10 and on the same k-points, another state, with opposed spins and no net moment, has a gap that is 0.07 eV wider."]}, "run_times": {"this_property": ["r²SCAN+rVV10 single point with band energies, 4 runs (58 atoms, 72 k-points, spin-polarised): from 40 s (bands at 32 k-points) to 1.9 min (bands at 320 k-points) on 16 vCPUs (AMD EPYC), summing to 5.8 min.", "BoltzTraP2, band interpolation and Boltzmann transport (58 atoms, 6 bands, 178 irreducible k-points): 3 s on 4 vCPUs (AMD EPYC).", "Together these used 92 vCPU-minutes."]}}